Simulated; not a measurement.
{"formula": "V2Sb(PO4)3", "space_group": "C2/c", "property": "effective masses", "method": {"name": "r²SCAN+U without spin–orbit coupling or phonons, as the bare bands' conductivity masses, averaged over each edge's carriers at 300 K", "program": "The DFT code and BoltzTraP2 26.3.1"}, "notes": ["A carrier's mass is the harmonic mean over directions.", "The distance to the next band is the least at one k-point, among the states within 0.1 eV of the edge.", "The moments are held in their order, which a real crystal may have lost at 300 K. Another order, even of nearly the same energy, can halve or double a heavy mass.", "These masses can depend strongly on the U, and with the same U two codes differed by a quarter in one of our tests. Real carriers in such a crystal may hop as small polarons, which are left out.", "Coordinates of k are in the reciprocal axes of the conventional cell.", "The remaining notes are on the crystal's structure and ground state.", "In our tests on oxides, the gap in r²SCAN with a U missed measured ones by 0.5 eV on average, and was about as often too wide as too narrow.", "r²SCAN+U can choose the wrong magnetic order, or give one to a crystal that really has none.", "With a U, an order of the d orbitals can distort a crystal far more than it really does."], "caution": "Some of these results are doubtful; see the notes after them.", "structure": {"cell": {"a": 14.891, "b": 8.585, "c": 8.84, "beta": 124.84}, "sites": [["V", "8f", 0.1029, 0.249, 0.5612], ["Sb", "4c", 0.25, 0.25, 0], ["P", "4e", 0, 0.9611, 0.25], ["P", "8f", 0.1445, 0.3948, 0.2492], ["O", "8f", 0.0413, 0.3418, 0.0692], ["O", "8f", 0.0603, 0.0551, 0.4266], ["O", "8f", 0.0871, 0.146, 0.7587], ["O", "8f", 0.152, 0.3542, 0.4215], ["O", "8f", 0.1584, 0.4246, 0.7521], ["O", "8f", 0.2405, 0.3224, 0.2481]], "relaxed_in": "r²SCAN+U (U = 1 eV on V)", "starting_structure": "a calculated one from the Materials Project"}, "values": {"electron_mass_mₑ": 8.5, "electron_masses_by_direction_mₑ": {"at 20° from [101]": 4.0, "along b": 19, "at 14° from [10−1]": 20}, "electron_density_of_states_mass_mₑ": 7.7, "effective_density_of_conduction_states_at_300_K_per_cm3": 5.3e+20, "conduction_bottom_at": "Γ", "distance_to_the_next_conduction_band_of_its_spin_eV": 0.0, "hole_mass_mₑ": 8.6, "hole_masses_by_direction_mₑ": {"along b": 6.0, "at 7° from c": 7.3, "at 7° from the normal to the bc plane": 21}, "hole_density_of_states_mass_mₑ": 6.3, "effective_density_of_valence_states_at_300_K_per_cm3": 4e+20, "valence_top_at": "zone-boundary point k = (1, 0, 0)", "distance_to_the_next_valence_band_of_its_spin_eV": 0.01}, "ground_state": {"method": "r²SCAN+U", "program": "dft", "energy_above_hull_meV_per_atom": 59, "magnetic_order": "antiferromagnetic"}, "notes_on_the_results": {"notes": ["The gap of these bands, 1.55 eV, is well under HSE06's, 3.13, but HSE06 can overstate the gaps of such compounds, so either may be the nearer.", "The remaining notes are on the crystal's structure and ground state.", "The crystal's relaxation began in space group R-3c with 36 atoms in the primitive cell, and didn't keep that symmetry."], "on_the_method": {"known_error": "We have no test on magnets or on bands as narrow as its electrons' and holes', whose masses depend strongly on the functional and the U, and whose real carriers often hop as small polarons."}}, "run_times": {"this_property": ["r²SCAN+U single point with band energies, 5 runs (36 atoms, 100 k-points, spin-polarised): from 80 s (bands at 39 k-points) to 6.1 min (bands at 320 k-points) on 16 vCPUs (AMD EPYC), summing to 21 min.", "BoltzTraP2, band interpolation and Boltzmann transport (36 atoms, 12 bands, 361 irreducible k-points): 5 s on 4 vCPUs (AMD EPYC).", "Together these used 5.6 vCPU-hours."]}}